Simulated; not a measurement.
{"material": "LaCu2", "structure_type": "space group P6/mmm", "space_group": "P6/mmm (191)", "method": "Plane-wave PAW DFT, on a perfect, fully ordered crystal. r²SCAN, PBEsol and RPBE each relaxed it at 0 K within its space group, and searched its primitive cell for a lower electronic or magnetic state. Each keeps its own lattice. The main method is r²SCAN, whose lattice and moments any further method takes, with no such search. Spin–orbit coupling is left out unless it's named. Each film or square line is a flawless single crystal at 295 K, with the bulk's bands, and with walls that are assumed to scatter every electron diffusely. Grain boundaries, liners, surface states and confinement are left out, so the narrowest widths only show that model's limit. It's solved in the relaxation-time approximation, in which each state takes the transport time of the nearest patch of the Fermi surface in the bulk's full Boltzmann solution for scattering by phonons. A mean is over 192 evenly spread orientations, as for long grains in series.", "lab_check": "This model passed its lab check on elemental metals' films. With diffuse faces the main method differed from 16 measured rises in resistivity of thin single-crystal films, of 6 elemental metals and nearly all from one laboratory, by 39% on average (12 too low), where our limit for passing is 50%, and gave about half of the one magnet's. It differed from 12 less certain values by a factor of 1.5 on average. An earlier study of this model missed a stricter limit on more films. Lines are unchecked. No compound has a firm check.", "conventional_cell_by_method": {"r²SCAN": {"a_A": 4.2993, "c_A": 3.8693}, "PBEsol": {"a_A": 4.2682, "c_A": 3.7694}, "RPBE": {"a_A": 4.396, "c_A": 3.9063}}, "primitive_cell_in_r²SCAN": {"vectors_A": [[4.2993, 0.0, 0.0], [-2.1496, 3.7233, 0.0], [0.0, 0.0, 3.8693]], "fractional_sites": [["La", 0.0, 0.0, 0.0], ["Cu", 0.3333, 0.6667, 0.5], ["Cu", 0.6667, 0.3333, 0.5]]}, "largest_difference_from_a_fuller_solution_on_the_Cartesian_axes_at_5_to_20_nm_percent": {"r²SCAN": 1.9, "PBEsol": 1.8, "RPBE": 2.0, "r²SCAN with spin–orbit coupling": 2.0}, "widths_nm": [2, 3, 4, 5, 7, 10, 15, 20, 30, 50], "mean_resistivity_uohm_cm": {"r²SCAN": {"bulk": 20.1, "film": [47.9, 39.3, 34.7, 31.8, 28.4, 25.8, 23.8, 22.8, 21.8, 21.1], "line": [79.6, 59.8, 49.8, 43.7, 36.7, 31.5, 27.4, 25.5, 23.6, 22.1]}, "PBEsol": {"bulk": 18.6, "film": [45.7, 37.3, 32.8, 30.1, 26.8, 24.2, 22.2, 21.2, 20.3, 19.6], "line": [77.0, 57.6, 47.7, 41.8, 34.9, 29.8, 25.8, 23.9, 22.0, 20.6]}, "RPBE": {"bulk": 20.0, "film": [49.1, 40.1, 35.3, 32.4, 28.8, 26.1, 23.9, 22.9, 21.9, 21.1], "line": [82.6, 61.8, 51.3, 44.9, 37.6, 32.1, 27.8, 25.7, 23.7, 22.2]}, "r²SCAN with spin–orbit coupling": {"bulk": 20.3, "film": [48.2, 39.5, 34.9, 32.0, 28.6, 26.0, 24.0, 23.0, 22.0, 21.3], "line": [80.0, 60.1, 50.1, 44.0, 37.0, 31.7, 27.7, 25.7, 23.8, 22.3]}}, "least_and_most_of_the_orientations_tried_in_r²SCAN_uohm_cm": {"film": {"5 nm": [22.1, 42.0], "10 nm": [19.3, 33.5], "20 nm": [17.9, 30.0]}, "line": {"5 nm": [31.1, 55.2], "10 nm": [23.8, 39.8], "20 nm": [20.0, 32.7]}}, "by_top_face_in_r²SCAN_uohm_cm": {"(0001), with the current along [11-20]": {"film": {"5 nm": 22.1, "10 nm": 19.3, "20 nm": 17.9}, "line": {"5 nm": 31.2, "10 nm": 23.8, "20 nm": 20.0}}, "(0001), with the current at right angles to [11-20]": {"film": {"5 nm": 22.1, "10 nm": 19.3, "20 nm": 17.9}, "line": {"5 nm": 34.0, "10 nm": 24.9, "20 nm": 20.4}}, "(10-10), with the current along [0001]": {"film": {"5 nm": 38.0, "10 nm": 32.7, "20 nm": 29.8}, "line": {"5 nm": 48.5, "10 nm": 38.1, "20 nm": 32.5}}, "(10-10), with the current at right angles to [0001]": {"film": {"5 nm": 25.0, "10 nm": 21.0, "20 nm": 18.7}, "line": {"5 nm": 31.1, "10 nm": 23.8, "20 nm": 20.0}}, "(11-20), with the current along [0001]": {"film": {"5 nm": 38.8, "10 nm": 33.0, "20 nm": 29.9}, "line": {"5 nm": 48.5, "10 nm": 38.1, "20 nm": 32.5}}, "(11-20), with the current at right angles to [0001]": {"film": {"5 nm": 28.3, "10 nm": 22.1, "20 nm": 19.1}, "line": {"5 nm": 34.0, "10 nm": 24.9, "20 nm": 20.4}}, "(10-11), with the current along [-12-10]": {"film": {"5 nm": 24.8, "10 nm": 20.6, "20 nm": 18.5}, "line": {"5 nm": 31.6, "10 nm": 24.1, "20 nm": 20.2}}, "(10-11), with the current at right angles to [-12-10]": {"film": {"5 nm": 38.1, "10 nm": 30.0, "20 nm": 25.8}, "line": {"5 nm": 51.0, "10 nm": 35.9, "20 nm": 28.5}}}, "mean_resistivity_of_a_10_nm_line": {"range_across_methods_as_percent_of_their_mean": 7.2, "over_copper's_in_the_same_functional": {"r²SCAN": 3.88, "PBEsol": 3.71, "RPBE": 3.69, "r²SCAN with spin–orbit coupling": 3.9}}, "mean_resistivity_of_a_5_nm_line": {"range_across_methods_as_percent_of_their_mean": 7.2, "over_copper's_in_the_same_functional": {"r²SCAN": 3.01, "PBEsol": 2.91, "RPBE": 2.91, "r²SCAN with spin–orbit coupling": 3.03}}, "run_times": ["r²SCAN relaxation of the crystal, with a search for lower electronic states, in the DFT code (3 atoms): 193 s on 32 vCPUs (AMD EPYC 9755).", "PBEsol relaxation of the crystal, with a search for lower electronic states, in the DFT code (3 atoms): 66 s on 32 vCPUs (AMD EPYC 9755).", "RPBE relaxation of the crystal, with a search for lower electronic states, in the DFT code (3 atoms): 28 s on 32 vCPUs (Intel Xeon).", "r²SCAN phonons and phonon-limited resistivity, in the DFT code (3 atoms): 288 s on 32 vCPUs (AMD EPYC).", "PBEsol phonons and phonon-limited resistivity, in the DFT code (3 atoms): 340 s on 32 vCPUs (AMD EPYC).", "RPBE phonons and phonon-limited resistivity, in the DFT code (3 atoms): 706 s on 32 vCPUs (Intel Xeon).", "r²SCAN with spin–orbit coupling phonons and phonon-limited resistivity, in the DFT code (3 atoms): 1,474 s on 32 vCPUs (AMD EPYC)."]}